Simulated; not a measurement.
{"formula": "C20H10Cl2N2O2", "space_group": "P-1", "property": "electric field gradients and quadrupole couplings", "method": {"name": "r²SCAN+rVV10", "program": "dft", "known_error": "In our tests on 74 crystals, 83 quadrupole couplings of various elements lay typically 10% from the measured ones, and within 25% four times in five, though small ones can be far off."}, "notes": ["The gradients are for atoms at rest. Vzz is the tensor's principal value of largest size. A coupling is the size of eQVzz/h, for the isotope's tabulated quadrupole moment Q (Stone, IAEA, INDC(NDS)-0833, 2021). A site's number counts its element's sites in the structure's order.", "Our tests had no ²H, and no ¹⁴N in a molecule. Where water or a CH₃, NH₃ or NH₄ group turns, a measured coupling is an average, and can be far smaller."], "caution": "The crystal's structure or ground state is in some doubt; see the notes after the results.", "structure": {"cell": {"a": 3.732, "b": 5.75, "c": 16.685, "alpha": 84.47, "beta": 83.89, "gamma": 90.22}, "sites": [["C", "2i", 0.0182, 0.4104, 0.2245], ["C", "2i", 0.0617, 0.3178, 0.3039], ["C", "2i", 0.0581, 0.5663, 0.6303], ["C", "2i", 0.0717, 0.3959, 0.076], ["C", "2i", 0.1071, 0.3868, 0.9307], ["C", "2i", 0.1529, 0.2896, 0.1553], ["C", "2i", 0.1554, 0.3726, 0.7871], ["C", "2i", 0.1739, 0.2861, 0.0068], ["C", "2i", 0.2212, 0.3488, 0.6442], ["C", "2i", 0.2704, 0.25, 0.7204], ["H", "2i", 0.0257, 0.6383, 0.5692], ["H", "2i", 0.1922, 0.1508, 0.3126], ["H", "2i", 0.3094, 0.1203, 0.0134], ["H", "2i", 0.3505, 0.1259, 0.8674], ["H", "2i", 0.4003, 0.0835, 0.7305], ["O", "2i", 0.3312, 0.1075, 0.1621], ["N", "2i", 0.2135, 0.2793, 0.8627], ["Cl", "2i", 0.3731, 0.2, 0.5618]], "relaxed_in": "r²SCAN+rVV10", "starting_structure": "a measured one from the Crystallography Open Database"}, "values": {"sites": {"C1": {"Vzz_1e21_V_per_m2": 1.47, "asymmetry": 0.38}, "C2": {"Vzz_1e21_V_per_m2": 3.28, "asymmetry": 0.15}, "C3": {"Vzz_1e21_V_per_m2": 2.21, "asymmetry": 0.47}, "C4": {"Vzz_1e21_V_per_m2": 2.08, "asymmetry": 0.25}, "C5": {"Vzz_1e21_V_per_m2": -2.58, "asymmetry": 0.4}, "C6": {"Vzz_1e21_V_per_m2": 3.93, "asymmetry": 0.36}, "C7": {"Vzz_1e21_V_per_m2": -2.82, "asymmetry": 0.61}, "C8": {"Vzz_1e21_V_per_m2": 2.23, "asymmetry": 0.17}, "C9": {"Vzz_1e21_V_per_m2": -3.79, "asymmetry": 0.47}, "C10": {"Vzz_1e21_V_per_m2": 1.78, "asymmetry": 0.38}, "H1": {"Vzz_1e21_V_per_m2": 2.87, "asymmetry": 0.08, "isotope": "2H", "quadrupole_coupling_size_MHz": 0.198, "highest_NQR_line_MHz": 0.153}, "H2": {"Vzz_1e21_V_per_m2": 2.9, "asymmetry": 0.04, "isotope": "2H", "quadrupole_coupling_size_MHz": 0.2, "highest_NQR_line_MHz": 0.152}, "H3": {"Vzz_1e21_V_per_m2": 2.93, "asymmetry": 0.06, "isotope": "2H", "quadrupole_coupling_size_MHz": 0.202, "highest_NQR_line_MHz": 0.155}, "H4": {"Vzz_1e21_V_per_m2": 2.99, "asymmetry": 0.21, "isotope": "2H", "quadrupole_coupling_size_MHz": 0.207, "highest_NQR_line_MHz": 0.166}, "H5": {"Vzz_1e21_V_per_m2": 2.82, "asymmetry": 0.09, "isotope": "2H", "quadrupole_coupling_size_MHz": 0.195, "highest_NQR_line_MHz": 0.15}, "O": {"Vzz_1e21_V_per_m2": -15.3, "asymmetry": 0.24, "isotope": "17O", "quadrupole_coupling_size_MHz": 9.5, "highest_NQR_line_MHz": 2.82}, "N": {"Vzz_1e21_V_per_m2": -6.69, "asymmetry": 0.34, "isotope": "14N", "quadrupole_coupling_size_MHz": 3.31, "highest_NQR_line_MHz": 2.76}, "Cl": {"Vzz_1e21_V_per_m2": 34.6, "asymmetry": 0.14, "Vzz_axis": "towards a neighbouring C", "isotope": "35Cl", "quadrupole_coupling_size_MHz": 68.3, "highest_NQR_line_MHz": 34.3}}}, "ground_state": {"method": "r²SCAN+rVV10", "program": "dft", "energy_above_hull_meV_per_atom": 244, "magnetic_order": "none"}, "notes_on_the_results": {"notes": ["By Löwdin's projections, Cl's p orbital along the axis of Vzz holds 1.28 electrons, and the two across it 1.93 each on average. These counts move charge from anions to cations, so they compare only between sites with like neighbours, and to about 0.03 electron. In our tests such counts followed large changes of a gradient, but not always those of about 10%.", "The remaining notes are on the crystal's structure and ground state.", "In our tests on crystals of molecules, so narrow a gap in r²SCAN+rVV10 was typically 25 to 40% narrower than HSE06's, which may itself be too narrow."]}, "run_times": {"this_property": ["r²SCAN+rVV10 single point with electric field gradients (36 atoms, 120 k-points): 17 s on 16 vCPUs (AMD EPYC).", "r²SCAN+rVV10 single point (36 atoms, 120 k-points): 24 s on 16 vCPUs (AMD EPYC).", "Together these used 11 vCPU-minutes."]}}